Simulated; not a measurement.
{"material": "amorphous SiO₂/largely crystalline HfO₂ with an oxide layer of 75% W and 25% Lu", "family": "dipole layers between amorphous silica and largely crystalline hafnia", "design": {"dopant": "Lu", "codopant": "W", "share": 75}, "added_cations_1e14_per_cm2": {"Lu": 1.81, "W": 5.44}, "method": "Learned potentials made this structure. NEP89 quenched the two films, and PET-MAD relaxed them, and then, with every mass set to 25 u, melted the middle of the stack at 5000 K, held it at 3200 K for 4.5 ps, cooled it to 1400 K in 9 ps and then to 100 K, and relaxed it. r²SCAN at 500 eV (PAW, Γ point, dipole correction) then relaxed it for up to 12 steps, towards 0.12 eV/Å. Atoms tagged 0 stayed where the potentials put them, and those tagged 2 moved as one body. The undoped stacks' and crystalline oxides' values were calculated beforehand in the DFT code, with the same PAW files. A threshold shift is the vacuum step of a blank, which is the same stack with a layer of HfO₂, less this stack's.", "check_against_measurements": "This method missed its check: for six elements, differences between mean shifts were 0.32 V off, where 0.25 was allowed and predicting no change gives 0.44. That supports a large change's direction, and not its size. The other quantities are unchecked. No measured shift was compared for Lu. No measured shift was compared for W.", "limits": "There is no silicon channel, gate metal or fixed charge, and the layer was put at the interface by hand. The potentials have no explicit long-range electrostatics. PET-MAD's energies favour large dipoles more than r²SCAN's do, so it probably exaggerates differences between layers. The slab's free faces can set its gap. The melt's height is fixed by an assumed volume for each oxide, which the added thickness mostly repeats.", "note": "This is one small glass. Its step scatters from glass to glass by 0.6 to 1.2 V, depending on the layer, so only the mean of many is a prediction. A state's shares are as the DFT code divides it among the atoms, and another division would give other shares.", "zero_of_the_shifts": "The blank only adds HfO₂ to HfO₂, which should shift nothing, yet its vacuum step lies 0.26 ± 0.05 V from that of the stack with no layer, for an unknown cause. So the zero of these shifts is unsure by about that much, and those from the blank were mostly more negative than the measured ones. This layer's mean shift is negative from the blank and positive from the stack with no layer, so the calculation doesn't show which way it moves a threshold.", "threshold_shift_of_all_cells_V": {"mean": -0.038, "standard_error": 0.074, "cells": 126, "mean_from_the_stack_with_no_layer": 0.243}, "r2SCAN": {"vacuum_step_hafnia_less_silica_eV": -1.436, "slab_gap_eV": 2.928, "highest_filled_state_shares": {"O": 0.92, "Si": 0.04, "Hf": 0.0, "Lu": 0.03, "W": 0.01}, "lowest_empty_state_shares": {"O": 0.37, "Si": 0.0, "Hf": 0.05, "Lu": 0.01, "W": 0.56}, "threshold_shift_V": 0.42, "largest_force_left_eV_per_angstrom": 0.09, "dopants": {"Lu": {"effective_coordination_number": 5.99, "oxygen_bond_angstrom": 2.228, "share_of_its_oxygens_on_Si": 0.31, "share_of_its_oxygens_on_Hf": 0.46}, "W": {"effective_coordination_number": 4.78, "oxygen_bond_angstrom": 1.853, "share_of_its_oxygens_on_Si": 0.11, "share_of_its_oxygens_on_Hf": 0.63}}, "Si_O_Si_bridges": 45, "oxygens_on_one_Si": 6, "O_O_bonds": 0}, "structure_from_the_learned_potentials": {"cell_angstrom": [10.5, 10.5, 30.0], "elements": "O Si O O O Si Si Si Si O O Si O O O O Si O O O O O O Si O Si O O O O O Si O O O O Si O O Si O O Si O Si Si O O O Si Si Si Si O Si Si O Si O O O Si Si O O O O O O O O O O Hf O O O Hf Hf Hf O O O Hf O O O O Hf Hf Hf Hf O Hf Hf O O O O O Hf Hf O O O Hf Hf Hf O O O O O O O Hf O O O O O O O Hf O O Hf Hf Hf O O Hf O O O O Hf O O O O O O Hf O O O O Lu O O O O O O O O O W W O O O W Lu O W O O O W O W", "tags": "10011101111111000001100011010111011110101011100001010001110100000111000122221112212121111111212211222121222122221112111221121212211122112211221211111111111111111111111111111", "positions_angstrom": [[4.806, 9.658, 11.837], [4.524, 10.298, 5.666], [1.972, 4.996, 6.212], [3.248, 10.331, 9.749], [0.293, 2.1, 11.364], [4.135, 2.607, 11.242], [3.104, 3.962, 6.782], [0.035, 6.048, 12.813], [5.697, 8.673, 10.923], [0.723, 8.346, 10.164], [8.477, 3.025, 17.575], [0.739, 8.883, 11.685], [3.542, 1.285, 11.937], [8.068, 3.93, 10.863], [4.598, 0.019, 7.304], [3.506, 0.895, 5.003], [0.924, 6.164, 6.678], [7.426, 4.479, 6.059], [9.435, 8.549, 8.376], [0.529, 4.776, 11.896], [7.087, 8.386, 11.631], [1.912, 10.171, 6.608], [0.801, 6.593, 8.247], [9.848, 1.529, 6.01], [8.982, 6.113, 12.975], [6.431, 4.657, 13.854], [3.828, 8.836, 5.442], [8.237, 1.507, 11.817], [4.62, 3.964, 6.115], [2.761, 3.503, 11.5], [4.705, 4.814, 10.462], [10.313, 7.441, 9.199], [3.237, 8.404, 7.961], [5.739, 2.718, 11.741], [6.166, 5.589, 12.501], [1.342, 10.301, 16.712], [3.411, 10.298, 11.378], [7.57, 10.186, 7.26], [7.52, 3.438, 13.454], [2.565, 8.672, 6.486], [10.117, 10.061, 11.875], [9.697, 3.078, 6.417], [7.369, 2.871, 11.893], [4.831, 7.275, 10.947], [5.705, 5.952, 10.977], [2.15, 1.126, 5.886], [9.974, 0.565, 7.324], [9.91, 5.659, 6.294], [6.497, 2.114, 6.646], [4.632, 4.041, 9.064], [7.138, 0.727, 6.076], [9.6, 0.913, 11.111], [8.919, 4.444, 6.765], [8.658, 4.427, 8.384], [4.135, 9.626, 8.589], [8.307, 5.158, 9.8], [5.523, 9.174, 9.357], [1.24, 3.302, 12.082], [6.092, 4.233, 8.262], [2.155, 9.557, 12.037], [2.488, 2.455, 6.782], [8.942, 10.105, 8.142], [6.124, 3.7, 6.718], [1.508, 7.546, 6.004], [8.492, 1.073, 5.231], [6.946, 6.031, 9.95], [9.077, 0.397, 9.624], [9.44, 6.322, 10.002], [3.309, 4.565, 8.248], [6.03, 0.002, 5.13], [0.724, 1.404, 5.153], [4.349, 2.533, 9.602], [3.458, 2.732, 23.179], [5.208, 3.849, 23.46], [10.462, 5.259, 22.978], [5.202, 5.22, 24.929], [1.739, 6.633, 21.21], [6.778, 0.401, 20.885], [5.411, 8.147, 19.644], [6.961, 1.266, 24.57], [6.959, 0.009, 22.988], [8.746, 1.301, 21.184], [1.707, 10.469, 24.942], [6.966, 5.528, 20.876], [6.956, 7.983, 23.171], [5.189, 9.469, 21.346], [1.67, 9.32, 21.369], [8.916, 8.648, 17.648], [8.768, 8.098, 19.713], [5.31, 2.993, 19.315], [10.444, 5.488, 20.877], [3.395, 5.354, 20.835], [3.447, 5.26, 22.979], [8.655, 2.923, 19.575], [8.712, 3.847, 23.463], [8.705, 5.222, 24.93], [3.395, 4.039, 19.173], [5.134, 4.092, 21.236], [8.714, 10.47, 24.94], [5.209, 10.47, 24.943], [5.206, 9.1, 23.47], [3.35, 0.09, 20.828], [3.455, 0.008, 22.986], [5.088, 6.628, 20.917], [10.461, 2.732, 23.181], [3.452, 6.511, 24.564], [1.709, 3.85, 23.467], [1.682, 8.0, 19.777], [10.46, 0.01, 22.982], [10.455, 7.984, 23.174], [5.212, 2.412, 24.99], [1.701, 7.663, 24.994], [6.343, 2.215, 15.69], [1.274, 5.186, 16.908], [5.002, 4.361, 17.118], [3.46, 1.263, 24.57], [5.067, 3.898, 14.281], [10.344, 4.148, 19.393], [8.646, 4.102, 21.326], [1.711, 2.412, 24.997], [5.206, 7.66, 24.992], [8.757, 6.626, 21.196], [10.235, 1.5, 19.373], [6.954, 6.513, 24.559], [8.587, 8.612, 14.812], [6.951, 5.258, 22.974], [8.316, 2.601, 15.79], [8.707, 9.1, 23.466], [10.461, 1.261, 24.57], [6.962, 1.728, 19.389], [10.477, 6.972, 19.356], [3.24, 5.426, 17.354], [6.963, 2.734, 23.176], [8.702, 7.662, 24.991], [7.01, 9.459, 19.555], [1.73, 4.093, 21.295], [1.704, 9.1, 23.467], [3.454, 7.983, 23.18], [2.637, 0.877, 18.953], [1.464, 1.259, 21.156], [1.705, 5.22, 24.94], [8.71, 2.413, 24.997], [8.937, 9.367, 21.345], [10.454, 6.514, 24.564], [6.922, 4.233, 19.361], [0.856, 5.709, 14.271], [3.026, 4.107, 15.644], [1.615, 2.47, 17.117], [7.413, 7.375, 13.495], [6.555, 9.655, 16.448], [0.601, 7.551, 12.573], [5.516, 8.155, 14.589], [5.406, 7.634, 17.653], [1.395, 3.142, 13.719], [3.86, 9.839, 16.534], [0.078, 9.53, 19.527], [3.409, 7.04, 16.096], [3.02, 6.557, 19.024], [2.579, 0.928, 17.083], [10.366, 0.306, 20.848], [8.931, 0.724, 15.912], [4.876, 1.427, 20.654], [7.02, 5.647, 14.912], [1.148, 4.261, 15.289], [1.509, 2.813, 19.46], [7.112, 6.962, 19.427], [4.702, 8.323, 16.147], [4.513, 2.004, 17.631], [9.98, 3.632, 15.398], [3.486, 1.621, 15.439], [4.689, 2.936, 15.896], [3.503, 9.035, 19.506], [8.283, 9.55, 16.26]]}, "structure_after_r2SCAN": {"cell_angstrom": [10.5, 10.5, 30.0], "elements": "O Si O O O Si Si Si Si O O Si O O O O Si O O O O O O Si O Si O O O O O Si O O O O Si O O Si O O Si O Si Si O O O Si Si Si Si O Si Si O Si O O O Si Si O O O O O O O O O O Hf O O O Hf Hf Hf O O O Hf O O O O Hf Hf Hf Hf O Hf Hf O O O O O Hf Hf O O O Hf Hf Hf O O O O O O O Hf O O O O O O O Hf O O Hf Hf Hf O O Hf O O O O Hf O O O O O O Hf O O O O Lu O O O O O O O O O W W O O O W Lu O W O O O W O W", "tags": "10011101111111000001100011010111011110101011100001010001110100000111000122221112212121111111212211222121222122221112111221121212211122112211221211111111111111111111111111111", "positions_angstrom": [[4.805, 9.71, 11.817], [4.524, 10.298, 5.666], [1.972, 4.996, 6.212], [3.228, 10.326, 9.737], [0.244, 2.157, 11.28], [4.066, 2.611, 11.206], [3.104, 3.962, 6.782], [-0.047, 6.075, 12.785], [5.682, 8.708, 10.908], [0.716, 8.342, 10.168], [8.011, 3.36, 17.399], [0.72, 8.901, 11.679], [3.464, 1.298, 11.906], [8.007, 3.952, 10.84], [4.598, 0.019, 7.304], [3.506, 0.895, 5.003], [0.924, 6.164, 6.678], [7.426, 4.479, 6.059], [9.435, 8.549, 8.376], [0.49, 4.84, 11.839], [7.057, 8.388, 11.628], [1.912, 10.171, 6.608], [0.801, 6.593, 8.247], [9.848, 1.529, 6.01], [8.89, 6.135, 12.9], [6.247, 4.661, 13.76], [3.828, 8.836, 5.442], [8.21, 1.532, 11.789], [4.62, 3.964, 6.115], [2.707, 3.527, 11.463], [4.684, 4.836, 10.431], [10.31, 7.442, 9.196], [3.237, 8.404, 7.961], [5.678, 2.703, 11.675], [6.094, 5.637, 12.44], [0.966, 10.366, 16.561], [3.386, 10.301, 11.364], [7.57, 10.186, 7.26], [7.355, 3.446, 13.395], [2.565, 8.672, 6.486], [10.136, 10.115, 11.849], [9.697, 3.078, 6.417], [7.3, 2.87, 11.834], [4.793, 7.325, 10.892], [5.662, 6.0, 10.908], [2.15, 1.126, 5.886], [9.974, 0.565, 7.324], [9.91, 5.659, 6.294], [6.497, 2.114, 6.646], [4.628, 4.04, 9.048], [7.138, 0.727, 6.076], [9.579, 0.947, 11.079], [8.919, 4.444, 6.765], [8.658, 4.427, 8.384], [4.135, 9.626, 8.589], [8.277, 5.178, 9.78], [5.532, 9.207, 9.346], [1.172, 3.352, 12.018], [6.092, 4.233, 8.262], [2.164, 9.518, 12.039], [2.488, 2.455, 6.782], [8.942, 10.105, 8.142], [6.124, 3.7, 6.718], [1.508, 7.546, 6.004], [8.492, 1.073, 5.231], [6.919, 6.065, 9.903], [9.05, 0.405, 9.612], [9.417, 6.333, 9.986], [3.309, 4.565, 8.248], [6.03, 0.002, 5.13], [0.724, 1.404, 5.153], [4.301, 2.537, 9.573], [2.913, 2.938, 22.96], [4.664, 4.055, 23.242], [9.917, 5.465, 22.76], [4.657, 5.426, 24.711], [1.24, 6.824, 20.994], [6.31, 0.536, 20.648], [4.857, 8.307, 19.433], [6.416, 1.472, 24.351], [6.414, 0.215, 22.769], [8.265, 1.532, 20.997], [1.162, 10.676, 24.723], [6.444, 5.729, 20.68], [6.411, 8.189, 22.952], [4.666, 9.638, 21.123], [1.169, 9.516, 21.142], [8.451, 8.8, 17.468], [8.227, 8.288, 19.513], [4.842, 3.155, 19.11], [9.932, 5.689, 20.661], [2.885, 5.522, 20.621], [2.902, 5.466, 22.76], [8.154, 3.141, 19.379], [8.167, 4.053, 23.245], [8.16, 5.428, 24.712], [2.933, 4.198, 18.952], [4.61, 4.276, 21.03], [8.169, 10.676, 24.721], [4.664, 10.676, 24.725], [4.661, 9.306, 23.252], [2.845, 0.286, 20.598], [2.91, 0.214, 22.768], [4.563, 6.816, 20.735], [9.916, 2.939, 22.962], [2.907, 6.717, 24.345], [1.164, 4.056, 23.248], [1.181, 8.172, 19.564], [9.915, 0.216, 22.764], [9.91, 8.19, 22.955], [4.667, 2.619, 24.771], [1.156, 7.869, 24.775], [6.0, 2.25, 15.522], [1.029, 5.169, 16.851], [4.713, 4.397, 17.047], [2.915, 1.469, 24.351], [4.832, 3.987, 14.121], [9.846, 4.348, 19.188], [8.142, 4.318, 21.123], [1.166, 2.618, 24.778], [4.662, 7.866, 24.773], [8.239, 6.837, 20.992], [9.732, 1.695, 19.126], [6.409, 6.719, 24.341], [8.319, 8.849, 14.649], [6.406, 5.465, 22.756], [7.94, 2.84, 15.643], [8.162, 9.307, 23.248], [9.916, 1.467, 24.352], [6.499, 1.896, 19.181], [9.964, 7.171, 19.166], [2.978, 5.586, 17.171], [6.418, 2.94, 22.958], [8.157, 7.868, 24.772], [6.44, 9.628, 19.275], [1.215, 4.277, 21.054], [1.16, 9.307, 23.248], [2.909, 8.189, 22.961], [2.157, 1.077, 18.71], [0.957, 1.474, 20.916], [1.16, 5.427, 24.722], [8.165, 2.619, 24.778], [8.288, 9.618, 21.11], [9.91, 6.72, 24.345], [6.428, 4.415, 19.203], [0.66, 5.692, 14.259], [2.832, 4.27, 15.488], [1.236, 2.549, 16.72], [7.313, 7.352, 13.486], [6.121, 9.738, 16.195], [0.52, 7.584, 12.582], [5.257, 8.055, 14.427], [4.9, 7.7, 17.435], [1.248, 3.158, 13.653], [3.462, 9.952, 16.222], [-0.465, 9.721, 19.36], [3.002, 7.16, 15.812], [2.586, 6.737, 18.826], [2.225, 0.994, 16.843], [9.856, 0.539, 20.624], [8.498, 0.937, 15.914], [4.39, 1.59, 20.438], [6.917, 5.535, 14.88], [0.906, 4.195, 15.243], [1.013, 3.025, 19.173], [6.576, 7.149, 19.238], [4.319, 8.404, 15.885], [4.084, 2.062, 17.446], [9.718, 3.618, 15.206], [3.183, 1.73, 15.214], [4.375, 3.011, 15.744], [2.983, 9.24, 19.261], [7.866, 9.742, 16.093]]}, "run_times": ["melt and quench of 2 cells with the learned potential PET-MAD, 64 runs (173 atoms): 2,756 to 6,761 s each on 4 vCPUs (AMD EPYC, Intel Xeon).", "r²SCAN relaxation, 127 runs (173 atoms): 136 to 1,190 s each on 16 vCPUs (AMD EPYC, Intel Xeon).", "HSE06 single point, 4 runs (173 atoms): 491 to 932 s each on 16 vCPUs (AMD EPYC, Intel Xeon)."]}